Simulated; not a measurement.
{"formula": "Co2TaS3", "space_group": "P2_1/m", "property": "electric field gradients and quadrupole couplings", "method": {"name": "r²SCAN+rVV10", "program": "dft", "known_error": "In our tests on 74 crystals, none a known magnet or with a U, 83 quadrupole couplings lay typically 10% from the measured ones, but small ones can be far off, and in four salts with nearly degenerate d orbitals Fe's Mössbauer splittings were mostly 1.6 to 3 times too large."}, "notes": ["The gradients are for atoms at rest. Vzz is the tensor's principal value of largest size. A coupling is the size of eQVzz/h, for the isotope's tabulated quadrupole moment Q (Stone, IAEA, INDC(NDS)-0833, 2021). A site's number counts its element's sites in the structure's order.", "Spin–orbit coupling is left out, which can move the gradients at and beside Ta. In our tests it moved some heavy elements' by next to nothing, and Bi's in Bi₂Se₃ by over half.", "The gradients are those of the magnetic state, whose order, uneven filling of the orbitals or slight distortion can give a site a gradient or an asymmetry that the structure's symmetry forbids. Where it makes a site's atoms differ, the largest is given. An NQR line leaves out the hyperfine field of that order, which would split it.", "The remaining notes are on the crystal's structure and ground state.", "r²SCAN+rVV10 can give a metal moments that are too large, or that the real one lacks, and can choose the wrong order.", "r²SCAN puts the magnetic metals Cr, Fe and Co too low in energy beside many of their compounds, so this crystal's energy above the hull may be too high."], "caution": "Some of these results are doubtful; see the notes after them.", "structure": {"cell": {"a": 6.594, "b": 3.498, "c": 9.228, "beta": 99.5}, "sites": [["Co", "2e", 0.0579, 0.25, 0.4258], ["Co", "2e", 0.6249, 0.25, 0.0797], ["Ta", "2e", 0.2076, 0.25, 0.7026], ["S", "2e", 0.5509, 0.25, 0.8289], ["S", "2e", 0.7327, 0.25, 0.4895], ["S", "2e", 0.9668, 0.25, 0.1727]], "relaxed_in": "r²SCAN+rVV10", "starting_structure": "a guess, made by putting other elements into a known structure and scaling its cell"}, "values": {"sites": {"Co1": {"Vzz_1e21_V_per_m2": 5.46, "asymmetry": 0.9, "Vzz_axis": "towards a neighbouring S", "isotope": "59Co", "quadrupole_coupling_size_MHz": 55.5, "highest_NQR_line_MHz": 10.8}, "Co2": {"Vzz_1e21_V_per_m2": 2.39, "asymmetry": 0.47, "Vzz_axis": "towards a neighbouring S", "isotope": "59Co", "quadrupole_coupling_size_MHz": 24.3, "highest_NQR_line_MHz": 5.09}, "Ta": {"Vzz_1e21_V_per_m2": -18.8, "asymmetry": 0.54, "isotope": "181Ta", "quadrupole_coupling_size_MHz": 1440, "highest_NQR_line_MHz": 299}, "S1": {"Vzz_1e21_V_per_m2": -2.82, "asymmetry": 0.45, "isotope": "33S", "quadrupole_coupling_size_MHz": 4.74, "highest_NQR_line_MHz": 2.45}, "S2": {"Vzz_1e21_V_per_m2": 4.1, "asymmetry": 0.76, "isotope": "33S", "quadrupole_coupling_size_MHz": 6.89, "highest_NQR_line_MHz": 3.76}, "S3": {"Vzz_1e21_V_per_m2": 5.32, "asymmetry": 0.41, "isotope": "33S", "quadrupole_coupling_size_MHz": 8.93, "highest_NQR_line_MHz": 4.59}}}, "ground_state": {"method": "r²SCAN+rVV10", "program": "dft", "energy_above_hull_meV_per_atom": 173, "magnetic_order": "antiferromagnetic"}, "notes_on_the_results": {"notes": ["By Löwdin's projections, Co1's d orbitals hold 7.90 electrons, and dxy + dx²−y² − (dxz + dyz)/2 − dz² is +0.14, with z along the axis of Vzz; Co2's d orbitals hold 7.72 electrons, and dxy + dx²−y² − (dxz + dyz)/2 − dz² is +0.14, with z along the axis of Vzz. These counts move charge from anions to cations, so they compare only between sites with like neighbours, and to about 0.03 electron. A positive imbalance makes Vzz more positive, but uneven p orbitals, which aren't counted, often outweigh it.", "At Ta, S1, S2 and S3, a coarser mesh of k-points may change the gradient by up to a quarter, or by 0.04 × 10²¹ V/m² where it is small.", "Where the asymmetry is near 1, Vzz's sign and axis say little.", "The remaining notes are on the crystal's structure and ground state.", "The ground state's bands, in r²SCAN+rVV10, touch or overlap only slightly, and that functional can close a real gap."]}, "run_times": {"this_property": ["r²SCAN+rVV10 single point with electric field gradients, 2 runs (24 atoms, spin-polarised): 2.2 min (216 k-points) and 4.7 min (462 k-points) on 16 vCPUs (AMD EPYC).", "r²SCAN+rVV10 single point (24 atoms, 216 k-points, spin-polarised): 2.6 min on 16 vCPUs (AMD EPYC).", "Together these used 2.5 vCPU-hours."]}}